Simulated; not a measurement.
{"formula": "C12H16Br2N2Na2O7S2", "space_group": "C2", "property": "one free layer's structure and bands, and the energy to peel it off the crystal", "method": {"name": "r²SCAN+rVV10, with HSE06 for the gap that is marked so", "program": "dft", "known_error": "In our tests its exfoliation energies lay within the wide scatter of measurements for three crystals and 35% under the one measurement for a fourth, the gaps of 11 monolayers were on average a fifth narrower than tunnelling spectra give on a substrate (which itself narrows them), and the ionisation energies of three dichalcogenides were within 0.15 eV of the usual values on a substrate, so that with the narrow gaps their affinities came out 0.4 to 0.6 eV too large, while wide-gap BN's ionisation energy was 1.5 eV too small. Those tests were all without HSE06."}, "notes": ["Here k is in the reciprocal vectors of the layer's cell.", "The layer's values leave out spin–orbit coupling.", "The shortest contact between the crystal's layers is H–H.", "The layer was relaxed with about 14 Å of vacuum between its images, keeping its symmetry, and wasn't tested for distortions or unstable vibrations. Its cell is converged to about 0.3% by its stress, with any steps made between relaxations in fixed cells.", "The space group and the ground state are the bulk crystal's, as are the sizes of the errors in the later notes, though their warnings about the method hold for the layer too.", "The remaining notes are on the crystal's structure and ground state.", "The gap in r²SCAN+rVV10 is typically 20 to 30% too narrow, by our tests."], "caution": "Some of these results are doubtful; see the notes after them.", "structure": {"free_layer": {"layer_group_in_its_standard_setting": "c211", "cell": {"a": 6.019, "b": 6.019, "gamma": 113.55}, "columns": ["element", "x", "y", "height_Å"], "atoms": [["Na", 0.5479, 0.2481, -0.563], ["Na", 0.2481, 0.5479, 0.563], ["C", 0.3794, 0.4422, -6.521], ["C", 0.2751, 0.5977, -6.079], ["C", 0.5448, 0.3951, -5.717], ["C", 0.3356, 0.7079, -4.83], ["C", 0.6056, 0.5032, -4.469], ["C", 0.4999, 0.6585, -4.037], ["C", 0.6585, 0.5, 4.037], ["C", 0.5032, 0.6056, 4.469], ["C", 0.7079, 0.3356, 4.83], ["C", 0.3951, 0.5448, 5.717], ["C", 0.5977, 0.2751, 6.079], ["C", 0.4422, 0.3794, 6.521], ["O", 0.469, 0.9656, -2.311], ["O", 0.4827, 0.5874, -1.454], ["O", 0.9532, 0.5074, -1.122], ["O", 0.1306, 0.1306, 0.0], ["O", 0.5074, 0.9532, 1.122], ["O", 0.5874, 0.4827, 1.454], ["O", 0.9656, 0.469, 2.311], ["N", 0.8596, 0.8859, -2.256], ["N", 0.8859, 0.8596, 2.256], ["H", 0.3309, 0.3562, -7.491], ["H", 0.1456, 0.6335, -6.7], ["H", 0.6244, 0.2718, -6.05], ["H", 0.257, 0.8303, -4.469], ["H", 0.7312, 0.4646, -3.829], ["H", 0.0283, 0.4394, -1.769], ["H", 0.9452, 0.6493, -1.574], ["H", 0.0279, 0.0479, -0.761], ["H", 0.0479, 0.0279, 0.761], ["H", 0.6493, 0.9452, 1.574], ["H", 0.4394, 0.0283, 1.769], ["H", 0.4646, 0.7312, 3.829], ["H", 0.8303, 0.257, 4.469], ["H", 0.2718, 0.6244, 6.05], ["H", 0.6335, 0.1456, 6.7], ["H", 0.3562, 0.3309, 7.491], ["S", 0.5736, 0.7867, -2.415], ["S", 0.7867, 0.5736, 2.415], ["Br", 0.0145, 0.1325, -3.539], ["Br", 0.1325, 0.0145, 3.539]], "relaxed_in": "r²SCAN+rVV10"}, "bulk_crystal": {"cell": {"a": 10.14, "b": 6.647, "c": 14.573, "beta": 106.31}, "sites": [["Na", "4c", 0.1326, 0.0007, 0.9574], ["C", "4c", 0.0638, 0.1669, 0.3117], ["C", "4c", 0.0651, 0.073, 0.3969], ["C", "4c", 0.1849, 0.1796, 0.2848], ["C", "4c", 0.1932, 0.5042, 0.5734], ["C", "4c", 0.1926, 0.6, 0.6583], ["C", "4c", 0.1867, -0.0088, 0.4545], ["O", "2a", 0, 0.7383, 0], ["O", "4c", 0.0951, 0.1418, 0.1002], ["O", "4c", 0.1907, 0.334, 0.9203], ["O", "4c", 0.1851, 0.8179, 0.8322], ["N", "4c", 0.0789, 0.4768, 0.1583], ["H", "4c", 0.0337, 0.6457, 0.054], ["H", "4c", 0.0311, 0.227, 0.7344], ["H", "4c", -0.0299, 0.0618, 0.4167], ["H", "4c", 0.0998, 0.4382, 0.5284], ["H", "4c", 0.0994, 0.6127, 0.6806], ["H", "4c", 0.103, 0.4017, 0.8897], ["H", "4c", 0.1889, 0.9157, 0.5208], ["H", "4c", 0.2431, 0.3435, 0.8743], ["S", "4c", 0.1746, 0.2839, 0.1709], ["Br", "4c", 0.1598, 0.6704, 0.2537]], "relaxed_in": "r²SCAN+rVV10", "starting_structure": "a measured one from the Crystallography Open Database"}}, "values": {"exfoliation_energy_meV_per_Å2": 11.5, "exfoliation_energy_meV_per_atom": 9, "layer_band_gap_eV": 3.56, "layer_gap_is_direct": null, "layer_least_direct_gap_eV": 3.57, "layer_least_direct_gap_at": "a point near k = (0.6, −0.4)", "layer_band_gap_hse06_eV": 4.59, "layer_ionisation_energy_eV": 5.17, "layer_electron_affinity_eV": 1.6, "layer_magnetic_order": "none", "layer_thickness_between_outermost_nuclei_Å": 14.98, "layer_strain_when_freed_percent": {"least": -0.8, "greatest": -0.7}, "layer_spacing_in_the_crystal_Å": 13.99, "shortest_contact_between_layers_Å": 1.96}, "ground_state": {"method": "r²SCAN+rVV10", "program": "dft", "energy_above_hull_meV_per_atom": 292, "magnetic_order": "none"}, "notes_on_the_results": {"notes": ["The layer's gap comes out indirect, with its valence top at a point near k = (0.3, 0.3) and its conduction bottom at a point near k = (0.6, −0.4), but by under 0.1 eV, too little for the method to settle.", "In HSE06, by the DFT code, at the same positions and without spin–orbit coupling, the layer's gap is 4.59 eV, direct or nearly so. The crystal's gap in HSE06 is 4.56 eV."]}, "run_times": {"this_property": ["r²SCAN+rVV10 single point, 5 runs (43 atoms): from 13 s (32 k-points) to 15 s (16 k-points, cell with vacuum) on 16 vCPUs (AMD EPYC), summing to 68 s.", "r²SCAN+rVV10 relaxation in a fixed cell, 4 runs (43 atoms, 16 k-points, cell with vacuum): from 30 s (8 steps) to 44 s (13 steps) on 16 vCPUs (AMD EPYC), summing to 2.3 min.", "r²SCAN+rVV10 single point with band energies, 2 runs (43 atoms, 16 k-points, cell with vacuum): 27 s (bands at 19 k-points) and 38 s (bands at 34 k-points) on 16 vCPUs (AMD EPYC).", "HSE06 single point with band energies (43 atoms, 9 k-points, bands at 4 k-points, cell with vacuum): 59 s on 32 vCPUs (AMD EPYC).", "HSE06 single point with band energies (43 atoms, 15 k-points, bands at 4 k-points): 48 s on 16 vCPUs (AMD EPYC).", "Together these used 1.9 vCPU-hours."]}}